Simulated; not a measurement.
{"formula": "Na3NdSc2Te6", "space_group": "C2/m", "property": "point defect", "of": {"defect": "Nd on Na's site", "site": ["Na", "2a", 0, 0, 0]}, "method": {"name": "r²SCAN+rVV10 supercell at one k-point, searched from several starting structures in PBEsol, corrected for its size, and set against HSE06's band edges, with the 4f electrons of Nd held in the core, as many as Nd³⁺ has", "program": "VASP 6.6.1, with our DFT code for the band edges and the permittivity, and pydefect 0.10.1 for the correction", "known_error": "This sort of defect wasn't checked systematically, but donors' levels deeper than 0.1 eV were 0.4 eV from measured ones on average, and anion vacancies' 0.6 eV; any level at which the 4f shell of Nd gains or loses an electron is missing, and so is any charge that needs one; formation energies were 0.5 eV off for Schottky and Frenkel pairs, nearly all in halides, and a like calculation of neutral oxygen vacancies was 0.8 eV off."}, "notes": ["Charges from +2 to 0 were calculated, in a supercell of 48 atoms whose images lie 11.7 Å apart. There, at one mean-value k-point, away from Γ, VASP relaxed eleven defect structures with PBEsol, and then, with r²SCAN+rVV10, the best at each charge that the defect held. A relaxation stops, often at its first step in the second functional, once it is predicted to gain under 4 meV more in the first or 8 meV in the second, and that gain is counted. One that runs out of steps may have up to 50 meV left. The size correction (after Kumagai and Oba) uses a static permittivity of 10.4 to 19.8 by axis. Of two sites it is on the one that is lowest at a charge of +2, by 0.03 eV in PBEsol. Its other charges were started only there, and on another site its levels may differ.", "Only the nearest neighbours are listed, so longer bonds may be left out.", "The remaining notes are on the crystal's structure and ground state.", "Nd is calculated as trivalent, with its 4f electrons held in the core, so their moment and levels are left out. Its PAW file is pslibrary's, regenerated with an added f projector that was set by agreement with VASP.", "Without spin–orbit coupling, a narrow gap in r²SCAN+rVV10 of a compound of Sb, Te, Hg or Tl can be too wide as well as too narrow.", "With spin–orbit coupling a gap in r²SCAN+rVV10 is usually too narrow, so it needn't be nearer the real one than the gap without.", "The ground state's values with spin–orbit coupling are our DFT code's without it, plus the changes that VASP finds in r²SCAN, since our DFT code can't add it with our PAW files that hold 4f electrons in the core."], "caution": "Some of these results are doubtful; see the notes after them.", "structure": {"cell": {"a": 7.481, "b": 12.965, "c": 7.824, "beta": 108.7}, "sites": [["Na", "2a", 0, 0, 0], ["Na", "4g", 0, 0.3402, 0], ["Nd", "2d", 0, 0.5, 0.5], ["Sc", "4h", 0, 0.1679, 0.5], ["Te", "4i", 0.2237, 0, 0.7283], ["Te", "8j", 0.2468, 0.1761, 0.2702]], "relaxed_in": "r²SCAN+rVV10", "starting_structure": "a calculated one from the Alexandria database"}, "values": {"host_band_gap_eV": 1.52, "stable_charges": [2, 1, 0], "further_charges_may_be_stable": true, "transition_levels": [{"charges": "+2/+1", "above_valence_band_eV": 1.4, "below_conduction_band_eV": 0.12, "kind": "shallow donor"}, {"charges": "+1/0", "above_valence_band_eV": 1.49, "below_conduction_band_eV": 0.03, "kind": "shallow donor"}], "formation_energy_with_fermi_level_at_valence_band_top_eV": {"+2": -2.06, "+1": -0.66, "0": 0.83}, "formation_energy_with_fermi_level_in_mid_gap_eV": -0.54, "growth_for_these_energies": {"favours_the_defect": "most", "chemical_potentials_from_elements_at_0_K_eV": {"Nd": -1.49, "Na": -0.89}, "in_equilibrium_with": ["the phases into which the crystal would decompose, in its place", "solid NaNdTe₂ (structure by analogy)", "solid Na₃Nd₅Te₈ from Alexandria"]}, "opposite_growth": {"chemical_potentials_from_elements_at_0_K_eV": {"Nd": -4.52, "Na": -1.61}, "in_equilibrium_with": ["the phases into which the crystal would decompose, in its place", "solid NaNdTe₂ (structure by analogy)", "solid Na₂Te from the Materials Project", "solid NaTe₃ from the Materials Project"], "adds_to_formation_energy_eV": 2.31}}, "ground_state": {"method": "r²SCAN+rVV10", "program": "our DFT code", "energy_above_hull_meV_per_atom": 12, "magnetic_order_without_4f_moments": "none"}, "notes_on_the_results": {"notes": ["Aligned by the mean electrostatic potential, HSE06's valence-band top lies 0.20 eV below r²SCAN+rVV10's, and its conduction-band bottom 0.22 eV above r²SCAN+rVV10's, whose gap is 1.10 eV with the supercell's settings. These values leave out spin–orbit coupling, which narrows the ground state's gap by 0.28 eV. The 4f electrons of Nd are held in the core, so any band edge, level or trapping that they would bring is left out. Unless it is said below, a deep level stays put while those edges move, so its depth changes by that edge's shift.", "The level (+2/+1) is shallow: no deeper state of its electron was found by a search that began in PBEsol, and a hydrogen-like model with a calculated band mass of 0.55 free-electron masses binds it by roughly 0.12 eV. The level (+1/0) is shallow: no deeper state of its electron was found by a search that began in PBEsol, and a hydrogen-like model with a calculated band mass of 0.55 free-electron masses binds it by roughly 0.03 eV.", "At a charge of +2, it has 6 Te at 3.12 to 3.18 Å, where Na had 6 Te at 3.10 to 3.25 Å.", "These energies put the crystal 12 meV per atom above its competing phases of other formulas, which is within the functional's error, so it is taken as level with them, which narrows the chemical potentials' range or fixes them.", "No run was made at a negative charge, since the search stops where PBEsol shows no level of the defect's own for more electrons, so such a state isn't ruled out.", "With the Fermi level less than 1.03 eV above the valence-band top its energy is below zero, so it would form until it had pushed the Fermi level back.", "The remaining notes are on the crystal's structure and ground state.", "The ground state's band edges weren't searched for again with spin–orbit coupling, so its gap with that may be too wide."]}, "run_times": {"this_property": ["Our DFT code, r²SCAN single point, 2 runs (12 atoms): 13 s (3×3×3 k-mesh) and 31 s (108 k-points) on 4 vCPUs (Intel Xeon).", "Our DFT code, r²SCAN single point with band energies (12 atoms, 3×3×3 k-mesh, bands at 69 k-points): 12 s on 16 vCPUs (Intel Xeon).", "Our DFT code, r²SCAN single point with band energies, 3 runs (12 atoms): from 18 s (3×3×3 k-mesh, bands at 15 k-points) to 25 s (3×3×3 k-mesh, bands at 32 k-points) on 4 vCPUs (Intel Xeon), summing to 62 s.", "Our DFT code, HSE06 single point with band energies (12 atoms, 45 k-points, bands at 4 k-points): 3.9 min on 16 vCPUs (Intel Xeon).", "Our DFT code, r²SCAN DFPT Γ-point phonons, permittivity and Born charges with their ground state (12 atoms, 45 k-points, 96-point k-mesh for the field's response in a reduced basis): 13 min on 16 vCPUs (AMD EPYC).", "Our DFT code, r²SCAN DFPT permittivity and Born charges with their ground state (12 atoms, 180 k-points, 640-point k-mesh for the field's response in a reduced basis): 23 min on 16 vCPUs (Intel Xeon).", "pydefect, finite-size charge corrections, 7 runs: 2 to 5 s each on 4 vCPUs, summing to 22 s.", "Its runs, timed or not, include those on the perfect crystal, and any on an element, but not those behind its hull of competing phases."]}}